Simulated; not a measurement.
{"formula": "ZnSiAs2", "space_group": "I-42d", "property": "shifts of the vibrations at Γ with pressure", "method": {"name": "harmonic modes at Γ, from force constants by perturbation theory in r²SCAN, in cells with 2% less and more volume, with the shape and atoms relaxed", "program": "The DFT code, with our own scripts for the modes and their slopes", "known_error": "In our tests on 14 insulators without moments, half of 62 measured slopes, all under 10 cm⁻¹ per GPa, were met within 0.4, and nine in ten within 1.1."}, "notes": ["A Grüneisen parameter is −d ln ν/d ln V, and a slope is that times the frequency over the bulk modulus, both at zero pressure and 0 K.", "In our tests, two codes' Grüneisen parameters differed by up to 0.15 for lines above 170 cm⁻¹, and mostly by up to 0.4 for those from 90 to 150, and none under 90 was compared. For a line near 90 cm⁻¹ that pressure softens fast, they were −5.9 and −4.4.", "Polar modes are taken at their transverse frequencies.", "The remaining notes are on the crystal's structure and ground state.", "The gap in r²SCAN is typically 20 to 30% too narrow, by our tests."], "structure": {"cell": {"a": 5.606, "c": 10.926}, "sites": [["Zn", "4a", 0, 0, 0], ["Si", "4b", 0, 0, 0.5], ["As", "8d", 0.2628, 0.25, 0.125]], "relaxed_in": "r²SCAN", "starting_structure": "a calculated one from the Materials Project"}, "values": {"highest_mode_slope_cm-1_per_GPa": 6.0, "highest_mode_gruneisen_parameter": 1.18, "least_gruneisen_parameter_of_modes_from_50_cm-1": -0.9, "modes": [{"frequency_cm-1": 81, "symmetry": "E", "allowed_in": "Raman and infrared", "gruneisen_parameter": -0.9, "slope_cm-1_per_GPa": -1.0, "kinetic_energy_and_motion": "Zn 51%, As 46%"}, {"frequency_cm-1": 135, "symmetry": "E", "allowed_in": "Raman and infrared", "gruneisen_parameter": 0.1, "slope_cm-1_per_GPa": 0.1, "kinetic_energy_and_motion": "As 65%, Zn 19%, Si 16%"}, {"frequency_cm-1": 202, "symmetry": "A1", "allowed_in": "Raman", "gruneisen_parameter": 1.26, "slope_cm-1_per_GPa": 3.3, "kinetic_energy_and_motion": "As 100%"}, {"frequency_cm-1": 205, "symmetry": "E", "allowed_in": "Raman and infrared", "gruneisen_parameter": 1.62, "slope_cm-1_per_GPa": 4.3, "kinetic_energy_and_motion": "Zn 60%, As 34%; stretches Zn–As"}, {"frequency_cm-1": 232, "symmetry": "E", "allowed_in": "Raman and infrared", "gruneisen_parameter": 1.81, "slope_cm-1_per_GPa": 5.5, "kinetic_energy_and_motion": "As 56%, Zn 44%; stretches Zn–As"}, {"frequency_cm-1": 242, "symmetry": "B2", "allowed_in": "Raman and infrared", "gruneisen_parameter": 1.44, "slope_cm-1_per_GPa": 4.5, "kinetic_energy_and_motion": "As 66%, Zn 34%; stretches Zn–As"}, {"frequency_cm-1": 375, "symmetry": "E", "allowed_in": "Raman and infrared", "gruneisen_parameter": 1.38, "slope_cm-1_per_GPa": 6.7, "kinetic_energy_and_motion": "Si 83%, As 17%; stretches Si–As"}, {"frequency_cm-1": 378, "symmetry": "B2", "allowed_in": "Raman and infrared", "gruneisen_parameter": 1.32, "slope_cm-1_per_GPa": 6.5, "kinetic_energy_and_motion": "Si 72%, As 28%; stretches Si–As"}, {"frequency_cm-1": 396, "symmetry": "E", "allowed_in": "Raman and infrared", "gruneisen_parameter": 1.12, "slope_cm-1_per_GPa": 5.7, "kinetic_energy_and_motion": "Si 80%, As 20%; stretches Si–As"}, {"frequency_cm-1": 396, "symmetry": "B1", "allowed_in": "Raman", "gruneisen_parameter": 1.18, "slope_cm-1_per_GPa": 6.0, "kinetic_energy_and_motion": "Si 92%; stretches Si–As"}], "other_modes_as_cm-1_and_gruneisen_parameter": [[113, 0.3], [115, 0.2], [200, 1.21], [225, 1.25], [240, 1.29]], "bulk_modulus_GPa": 77, "percent_change_of_axes_for_1_percent_of_volume": {"a": 0.34, "c": 0.32}}, "ground_state": {"method": "r²SCAN", "program": "dft", "energy_above_hull_meV_per_atom": 0, "magnetic_order": "none"}, "notes_on_the_results": {"notes": ["A separate calculation of its harmonic spectrum, by frozen waves, found no imaginary mode at its own wavevectors."]}, "run_times": {"this_property": ["r²SCAN relaxation in a fixed cell, 5 runs (8 atoms, 245 k-points): from 12 s (1 step) to 48 s (3 steps) on 4 vCPUs, summing to 2.2 min.", "r²SCAN DFPT Γ-point phonons with their ground state, 3 runs (8 atoms, 147 k-points): 82 s to 1.9 min each on 16 vCPUs (AMD EPYC), summing to 4.8 min.", "Together these used 86 vCPU-minutes."]}}